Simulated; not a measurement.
{"formula": "KB6", "space_group": "Pm-3m", "property": "plasma frequency and Fermi velocity", "method": {"name": "r²SCAN", "program": "The DFT code and BoltzTraP2 26.3.1", "known_error": "In our tests on 28 metals, its plasma frequencies missed the measured ones by 13% in the median and were mostly too high, most of all in the magnets Fe and FeSn, at 1.7 and 2.6 times the measured."}, "notes": ["BoltzTraP2 interpolated the bands from 110 irreducible k-points. The sums over the Fermi surface are at 300 K, without spin–orbit coupling. The plasma frequency is Drude's, unscreened. All electrons are taken to have one mean free path λ, which isn't calculated. Correlations that make electrons heavier are left out."], "structure": {"cell": {"a": 4.211}, "sites": [["K", "1a", 0, 0, 0], ["B", "6f", 0.199, 0.5, 0.5]], "relaxed_in": "r²SCAN", "starting_structure": "a calculated one from the Materials Project"}, "values": {"plasma_frequency_eV": 4.6, "rms_fermi_velocity_1e5_m_per_s": 7.39, "resistivity_times_mean_free_path_1e-16_ohm_m2": 17.5}, "ground_state": {"method": "r²SCAN", "program": "dft", "energy_above_hull_meV_per_atom": 0, "magnetic_order": "none"}, "run_times": {"this_property": ["r²SCAN single point with band energies, 3 runs (7 atoms, 686 k-points): from 4 s (bands at 56 k-points) to 5 s (bands at 320 k-points) on 4 vCPUs (AMD EPYC), summing to 13 s.", "BoltzTraP2, band interpolation and Boltzmann transport, 2 runs (7 atoms, 3 bands): 5 s (56 irreducible k-points) and 6 s (110 irreducible k-points) on 4 vCPUs (AMD EPYC).", "Together these used 96 vCPU-seconds."]}}